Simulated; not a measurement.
{"formula": "RhRuSe4", "space_group": "P2_1/c", "property": "orbital make-up of the electronic states", "method": {"name": "r²SCAN, with Löwdin's projections of the states", "program": "our DFT code", "known_error": "In our tests on 61 crystals, our DFT code and VASP agreed within 0.05 eV on a centre and 1 point on a share nine times in ten, but another choice of orbitals often changes a share by 10 to 60% of itself, and typically moves a centre by 0.1 eV, or by 0.3 for an early metal's d and 0.7 for a metal's p."}, "notes": ["Our DFT code projects the states on free atoms' orbitals, made orthogonal by Löwdin's method, and our own script averages over energy, so counts and shares are approximate.", "A shell's centre is the mean energy of the middle 80% of its filled states, over all its element's atoms, and its marks are the means around their 10% and 90% points. Its count includes its share of the bonds, so a formally empty shell has one too.", "Energies are from the Fermi level, and states are counted down to −12 eV, or −17 for Se 4p. A shell may have gaps between its marks, so its centre is a mean and needn't be a level. Weight in a distant band can pull a mark far out, and the centre too.", "Densities of states are of both spins, and are converged to about 5%, except beside narrow peaks and in dips. Those at the Fermi level are averaged over about 0.1 eV, so beside a steep edge they take in its tail.", "The rest of the states lies in shells that aren't named, such as most elements' outer s, or in no orbital, as between the atoms. Most metals' empty p shells aren't projected on, so their neighbours' counts and shares take in part of that weight.", "These states are calculated without spin–orbit coupling, which would split Se 4p."], "structure": {"cell": {"a": 5.995, "b": 6.011, "c": 6.012, "beta": 90.01}, "sites": [["Rh", "2a", 0, 0, 0], ["Ru", "2d", 0.5, 0, 0.5], ["Se", "4e", 0.1254, 0.1209, 0.6203], ["Se", "4e", 0.3812, 0.6241, 0.6244]], "relaxed_in": "r²SCAN", "starting_structure": "a calculated one from the Alexandria database"}, "values": {"filled_shells": {"Rh 4d": {"electrons_per_atom": 8.1, "centre_eV": -3.46, "lower_mark_eV": -6.1, "upper_mark_eV": -2.0}, "Ru 4d": {"electrons_per_atom": 7.2, "centre_eV": -3.01, "lower_mark_eV": -6.1, "upper_mark_eV": -1.7}, "Se 4p": {"electrons_per_atom": 4.1, "centre_eV": -5.05, "lower_mark_eV": -7.3, "upper_mark_eV": -2.3}}, "states_at_the_fermi_level_per_eV_per_atom": 0.55, "mean_states_per_eV_per_atom_in_ranges_from_the_fermi_level": {"−1.5 to 0 eV": 0.11, "−0.3 to 0 eV": 0.43, "0 to 0.3 eV": 0.64, "0 to 1.5 eV": 0.71}, "shares_at_the_fermi_level_percent": {"Se 4p": 39, "Rh 4d": 32, "Ru 4d": 17, "the rest": 12}, "states_at_the_fermi_level_per_eV_per_atom_of_its_element": {"Rh 4d": 1.05, "Ru 4d": 0.56, "Se 4p": 0.32}}, "ground_state": {"method": "r²SCAN", "program": "our DFT code", "energy_above_hull_meV_per_atom": 38, "magnetic_order": "none"}, "notes_on_the_results": {"notes": ["Within 1.5 eV of the Fermi level the density of states, per eV and atom and averaged over about 0.1 eV, is highest (0.93) at +1.10 eV. It stays above half of that from −0.13 to +1.48 eV. Unaveraged, it is under 0.002, as in a gap or a very light band, from about −1.37 to −0.97 eV."]}, "run_times": {"this_property": ["Our DFT code, r²SCAN single point with density of states (12 atoms, 6×6×6 k-mesh, 11×11×11 k-mesh for the density of states): 49 s on 16 vCPUs (AMD EPYC)."]}}